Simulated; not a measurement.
{"formula": "Mg3BN3", "space_group": "P6_3/m", "property": "electric field gradients and quadrupole couplings", "method": {"name": "r²SCAN", "program": "dft", "known_error": "In our tests on 74 crystals, 83 quadrupole couplings of various elements lay typically 10% from the measured ones, and within 25% four times in five, though small ones can be far off."}, "notes": ["The gradients are for atoms at rest. Vzz is the tensor's principal value of largest size. A coupling is the size of eQVzz/h, for the isotope's tabulated quadrupole moment Q (Stone, IAEA, INDC(NDS)-0833, 2021).", "The remaining notes are on the crystal's structure and ground state.", "The gap in r²SCAN is typically 20 to 30% too narrow, by our tests."], "caution": "Some of these results are doubtful; see the notes after them.", "structure": {"cell": {"a": 6.036, "c": 4.474}, "sites": [["Mg", "6h", 0.3537, 0.0777, 0.25], ["B", "2c", "1/3", "2/3", 0.25], ["N", "6h", 0.0981, 0.6915, 0.25]], "relaxed_in": "r²SCAN", "starting_structure": "a calculated one from the Alexandria database"}, "values": {"sites": {"Mg": {"Vzz_1e21_V_per_m2": -1.74, "asymmetry": 0.8, "isotope": "25Mg", "quadrupole_coupling_size_MHz": 8.37, "highest_NQR_line_MHz": 2.29}, "B": {"Vzz_1e21_V_per_m2": 2.4, "asymmetry": 0.0, "Vzz_axis": "along c", "isotope": "11B", "quadrupole_coupling_size_MHz": 2.35, "highest_NQR_line_MHz": 1.18}, "N": {"Vzz_1e21_V_per_m2": -2.58, "asymmetry": 0.64, "isotope": "14N", "quadrupole_coupling_size_MHz": 1.28, "highest_NQR_line_MHz": 1.16}}}, "ground_state": {"method": "r²SCAN", "program": "dft", "energy_above_hull_meV_per_atom": 40, "magnetic_order": "none"}, "notes_on_the_results": {"notes": ["By Löwdin's projections, B's p orbital along the axis of Vzz holds 0.73 electrons, and the two across it 0.77 each on average. These counts move charge from anions to cations, so they compare only between sites with like neighbours, and to about 0.03 electron. In our tests an imbalance of under 0.2 electron followed the gradient poorly.", "Where the asymmetry is near 1, Vzz's sign and axis say little.", "The remaining notes are on the crystal's structure and ground state.", "Another structure of this formula, a measured one (COD 1511235) in space group P6_3/mmc, lies 24 meV per atom below the crystal."]}, "run_times": {"this_property": ["r²SCAN single point with electric field gradients (14 atoms, 324 k-points): 9 s on 4 vCPUs (AMD EPYC).", "r²SCAN single point (14 atoms, 324 k-points): 11 s on 4 vCPUs (AMD EPYC).", "Together these used 80 vCPU-seconds."]}}